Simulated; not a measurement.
{"formula": "FeOCl", "space_group": "Pmmn", "property": "relaxed structure and ground state", "method": {"name": "r²SCAN+D3", "program": "dft", "in_general": "The crystal is relaxed with density functional theory in a plane-wave PAW code, using r²SCAN+D3, with spin. That is r²SCAN, a meta-GGA functional, with the D3(BJ) correction for dispersion forces. DFT starts from a learned potential's guess (PET-MAD or PET-OMat) where that lies near the starting structure, and from the starting structure too where the guess goes far. A few collinear magnetic orders are tried wherever a moment survives, and the relaxation keeps the starting symmetry unless such an order lowers it. All this is at 0 K, for perfectly ordered crystals, without zero-point energy, spin–orbit coupling or a Hubbard U. D3 adds an attraction between pairs of atoms, whose strength goes by their elements and their numbers of neighbours. It is used with Becke–Johnson damping and without its three-body term. D4 has one, but its pair terms differ too, since they depend on charges and have other fitted numbers. In the binding between layers, chains or molecules, that difference outweighed the triples in about half of 38 crystals that we compared. For some elements the pairs' strength can change abruptly with the number of neighbours, which put steps of up to 75 meV per atom in the energies of their measured crystals as we scaled the cells. Such steps turned up with Cr, Mn, Fe, Co, Ni, Ge, Mo, Tc, Ru, Pd, In, Sn, W, Re, Tl and Pb, though seldom with some of them."}, "notes": ["The dispersion term of r²SCAN+D3 can change abruptly with an atom's number of neighbours. As we scaled measured crystals' cells, this put steps of up to 43 meV per atom in the energies of some with Fe. We didn't check this crystal or its elements' references for such a step. One could make its cell and energy wrong."], "caution": "Some of these results are doubtful; see the notes after them.", "structure": {"origin_choice": 2, "cell": {"a": 3.318, "b": 3.726, "c": 7.916}, "sites": [["Fe", "2a", 0.25, 0.25, 0.1157], ["O", "2b", 0.25, 0.75, 0.0479], ["Cl", "2b", 0.25, 0.75, 0.6715]], "relaxed_in": "r²SCAN+D3", "starting_structure": "a measured one from the Crystallography Open Database", "before_relaxation": {"space_group": "Pmmn", "origin_choice": 2, "cell": {"a": 3.302, "b": 3.78, "c": 7.917}, "sites": [["Fe", "2a", 0.25, 0.25, 0.1157], ["O", "2b", 0.25, 0.75, 0.0483], ["Cl", "2b", 0.25, 0.75, 0.67]]}}, "values": {"volume_Å3_per_atom": 16.31, "density_g_per_cm3": 3.64, "formation_energy_eV_per_atom": -1.448, "band_gap_eV": 1.29, "least_direct_gap_eV": 1.39, "magnetic_order": "antiferromagnetic", "net_spin_moment_μB_per_formula_unit": 0.0, "largest_atomic_spin_moment_μB": 3.73}, "measured": ["Measured at an unlisted temperature: a = 3.302 Å, b = 3.780 Å and c = 7.917 Å (Lind, Acta Crystallographica B 26, 1058, 1970; COD 2106381). The relaxed volume is 1.0% smaller. In the measured cell, the relaxed fractional coordinates put every atom within 0.02 Å of its measured place."], "notes_on_the_results": {"notes": ["Relaxed FeOCl: space group Pmmn, 6 atoms in the primitive cell, 16.31 Å³ per atom, 3.64 g/cm³", "Neighbours: Fe has 4 O (2 at 1.94 and 2 at 2.10 Å) and 2 Cl at 2.36 Å [FeO₄Cl₂ octahedron, angles 80 to 104°]. O has 4 Fe (2 at 1.94 and 2 at 2.10 Å). Cl has 2 Fe at 2.36 Å (89° apart). The shortest Fe–Fe distance is 3.09 Å.", "The strongest bonds, judged by their lengths, form layers, and the shortest contact between those is Cl–Cl at 3.69 Å.", "Formation energy: −1.448 eV per atom, from ferromagnetic bcc Fe (space group Im-3m), O₂ molecules and Cl₂ molecules.", "Magnetism: antiferromagnetic, with no net moment. Spins are opposed in half of the Fe–Fe pairs at 3.09 Å and in all at 3.32 Å. The spins form alternating (110) layers, 2.5 Å apart. The pairs that O bridges at over 140° are Fe–O–Fe at 3.73 Å (148°), all opposed. The moments within atomic spheres, whose radii are about 0.4 of each atom's shortest bond and so grow with it, are Fe ±3.73 μB.", "This is the lowest state found from nine collinear starts. On the structure relaxed from parallel spins, rougher runs with fewer k-points give the states these energies in meV per Fe, by the share of Fe–Fe pairs that are opposed: this order (half at 3.09 Å, all at 3.28 Å, all at 3.84 Å and half at 6.65 Å), −161; half at 3.09 Å, none at 3.28 Å, all at 3.84 Å and half at 6.65 Å, −160; 1/4 at 3.09 Å, half at 3.28 Å, half at 3.84 Å and 3/4 at 6.65 Å, −94; half at 3.09 Å, all at 3.28 Å, none at 3.84 Å and half at 6.65 Å, −40; parallel, 0. With each relaxed and with the full k-points, this state lies 181 meV per Fe below parallel spins. The list leaves out further states, from −31 up.", "By our own fit to the orders' energies, the couplings compete. So a non-collinear order, which this search leaves out, may be lower.", "This order strains the crystal by up to 0.6%, which is averaged out in the structure above.", "Band gap (r²SCAN+D3): 1.29 eV, indirect. The least direct gap is 1.39 eV. That is in the zone of the magnetic cell, which is twice as large as the crystal's primitive cell and folds its bands."], "on_the_method": {"caveats": ["By our own fit to the orders' energies, the couplings compete. So a non-collinear order, which this search leaves out, may be lower."]}}, "run_times": {"this_calculation": ["r²SCAN+D3 single point, 13 runs: from 4 s (6 atoms, 120 k-points, light settings) to 31 s (12 atoms, 72 k-points, spin-polarised, light settings) on 4 vCPUs, summing to 3.6 min.", "r²SCAN+D3 single point (24 atoms, 32 k-points, spin-polarised, light settings): 10 s on 16 vCPUs (Intel Xeon).", "r²SCAN+D3 relaxation (6 atoms, 180 k-points, spin-polarised, 11 steps): 4.9 min on 4 vCPUs (Intel Xeon).", "r²SCAN+D3 relaxation, 5 runs (spin-polarised): from 18 s (6 atoms, 360 k-points, 2 steps) to 32 s (12 atoms, 48 k-points, 12 steps) on 16 vCPUs, summing to 1.9 min.", "r²SCAN+D3 single point with band energies, 3 runs (12 atoms, 192 k-points, spin-polarised): from 10 s (bands at 30 k-points) to 14 s (bands at 35 k-points) on 16 vCPUs (AMD EPYC), summing to 37 s.", "s-dftd3, D3 dispersion energies at several volumes (6 atoms): 2 s on 4 vCPUs (AMD EPYC).", "Together these used 77 vCPU-minutes."]}}